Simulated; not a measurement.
{"formula": "BaZnSnF6", "space_group": "P3", "property": "spin–orbit splittings at the band edges", "method": {"name": "r²SCAN with spin–orbit coupling", "program": "dft", "known_error": "In our tests on 11 semiconductors with no atom heavier than tellurium, r²SCAN's split-off energies were typically 5% under the measured ones (in Carrier and Wei, arXiv:cond-mat/0403409), while its gaps are usually too narrow, and its spin splittings have had only one test against measurement (Sakano et al., arXiv:1205.3005)."}, "notes": ["The bands, and so the gap, were made self-consistent with spin–orbit coupling, with no atom moved.", "Coordinates of k are in the reciprocal axes of the conventional cell.", "The remaining notes are on the crystal's structure and ground state.", "The gap of a halide in r²SCAN is typically 25 to 35% too narrow, by our tests."], "structure": {"cell": {"a": 5.852, "c": 4.541}, "sites": [["Ba", "1a", 0, 0, 0], ["Zn", "1b", "1/3", "2/3", 0.3567], ["Sn", "1c", "2/3", "1/3", 0.4383], ["F", "3d", 0.1032, 0.7852, 0.5371], ["F", "3d", 0.4678, 0.0173, 0.1078]], "relaxed_in": "r²SCAN", "starting_structure": "a calculated one from the Alexandria database"}, "values": {"r²SCAN_gap_without_the_coupling_eV": 4.65, "r²SCAN_gap_with_the_coupling_eV": 4.61, "valence_top_at": "near k = (0.33, 0.33, 0.48)", "conduction_bottom_at": "near k = (0.49, 0, 0)", "valence_spin_splitting_meV": 2, "conduction_spin_splitting_meV": 4, "conduction_spin_splitting_coefficient_α_eV_Å": 0.15}, "ground_state": {"method": "r²SCAN", "program": "dft", "energy_above_hull_meV_per_atom": 48, "magnetic_order": "none"}, "notes_on_the_results": {"notes": ["Without the coupling, neither edge is a threefold level that lies clear of the other bands, so no split-off energy is given.", "Spins at the valence edge: the band's two branches lie 1.6 meV apart. The edge is a valley away from the k-points at which time reversal makes them meet, so it has no linear coefficient.", "Spins at the conduction edge: the band's two branches lie 3.7 meV apart. The edge lies 0.013 Å⁻¹ from M, where time reversal makes them meet, and under 1 meV lower than the band there. Near M they part by 2αk, with a linear coefficient α of 0.15 eV Å roughly along [2 1 −1], 0.05 roughly along [0 1 0], and next to nothing at right angles to both. The spins mix Rashba's pattern with Dresselhaus's. Their component along any one axis makes up at most 89% of their squared length, with each direction of k weighted by its splitting squared. The points that are equivalent to it, or nearly, have other axes, and over them all the share is 44%. Rashba's pattern makes up 43% of the spins' squared length, with the same weights."]}, "run_times": {"this_property": ["r²SCAN+SOC single point with band energies (9 atoms, 80 k-points, with a search for the band edges over many further k-points): 24 s on 16 vCPUs (AMD EPYC)."]}}